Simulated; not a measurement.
{"formula": "GdH3", "space_group": "P-3c1", "property": "phonon spectrum", "method": {"name": "harmonic phonons by finite displacements in r²SCAN", "program": "Our DFT code for the forces and phonopy 4.13 for the interpolation, with our own scripts for the force constants and sums", "known_error": "In our tests of r²SCAN, 11 of 136 crystals with a measured structure had an imaginary mode, and in 7 crystals whose lowest mode was at 20i to 73i cm⁻¹, VASP's lay within 9 cm⁻¹ of it."}, "notes": ["The force constants are from frozen waves at 4 distinct wavevectors, on a superlattice that is at least 12 Å across.", "The zone's boundary is listed only where a wave doubles the cell.", "The dispersion's lines are in the reciprocal axes of the conventional cell, and run from Γ up to the wave that doubles the primitive cell. A point with * is interpolated, which is least sure for the lowest branches, and can make a real mode imaginary. Without the LO–TO splitting, its longitudinal modes may be too low at ζ = 0, and any interpolated point is less sure.", "A negative frequency is an imaginary one.", "The remaining notes are on the crystal's structure and ground state.", "r²SCAN can choose the wrong magnetic order, or give one to a crystal that really has none."], "caution": "Some of these results are doubtful; see the notes after them.", "values": {"has_imaginary_modes": true, "most_imaginary_frequency_cm-1": -158, "most_imaginary_at": "Γ", "highest_frequency_cm-1": 1375, "optical_frequencies_at_gamma_cm-1": [-158, 76, 76, 89, 109, 117, 117, 118, 118, 142, 143, 143, 143, 148, 148, 186, 313, 325, 520, 534, 585, 606, 613, 613, 674, 674, 675, 699, 699, 741, 741, 753, 770, 846, 860, 860, 868, 868, 895, 895, 955, 955, 966, 989, 992, 992, 992, 1001, 1026, 1026, 1059, 1200, 1200, 1200, 1200, 1244, 1253, 1253, 1254, 1261, 1261, 1276, 1276, 1283, 1283, 1337, 1337, 1341, 1341], "frequencies_at_zone_boundary_cm-1": {"A": [-79, -79, 53, 53, 53, 53, 105, 105, 105, 105, 105, 105, 137, 137, 155, 155, 155, 155, 211, 211, 471, 471, 616, 616, 642, 642, 642, 642, 680, 680, 711, 711, 724, 724, 724, 724, 883, 883, 883, 883, 927, 927, 927, 927, 974, 974, 991, 991, 1097, 1097, 1097, 1097, 1137, 1137, 1137, 1137, 1151, 1151, 1224, 1224, 1256, 1256, 1256, 1256, 1280, 1280, 1280, 1280, 1336, 1336, 1336, 1336], "M": [67, 72, 80, 89, 90, 99, 100, 101, 103, 130, 133, 134, 135, 135, 138, 138, 163, 174, 299, 384, 473, 510, 541, 545, 605, 622, 648, 695, 703, 703, 735, 736, 737, 756, 763, 796, 838, 867, 867, 907, 908, 939, 947, 947, 961, 977, 979, 980, 998, 1005, 1009, 1049, 1054, 1063, 1188, 1199, 1207, 1218, 1232, 1232, 1245, 1250, 1261, 1264, 1267, 1271, 1320, 1331, 1342, 1348, 1355, 1370], "L": [86, 86, 92, 92, 100, 100, 103, 103, 105, 105, 113, 113, 142, 142, 142, 142, 173, 173, 364, 364, 498, 498, 526, 526, 652, 652, 667, 667, 674, 674, 742, 742, 761, 761, 772, 772, 910, 910, 918, 918, 933, 933, 936, 936, 956, 956, 966, 966, 1109, 1109, 1115, 1115, 1125, 1125, 1147, 1147, 1154, 1154, 1156, 1156, 1247, 1247, 1262, 1262, 1270, 1270, 1325, 1325, 1344, 1344, 1351, 1351]}, "dispersion_cm-1": {"(ζ, 0, 0)": {"ζ = 0": [-158, 0, 0, 0, 76, 76, 89, 109, 117, 117, 118, 118, 142, 143, 143, 143, 148, 148, 186, 313, 325, 520, 534, 585, 606, 613, 613, 674, 674, 675, 699, 699, 741, 741, 753, 770, 846, 860, 860, 868, 868, 895, 895, 955, 955, 966, 989, 992, 992, 992, 1001, 1026, 1026, 1059, 1200, 1200, 1200, 1200, 1244, 1253, 1253, 1254, 1261, 1261, 1276, 1276, 1283, 1283, 1337, 1337, 1341, 1341], "ζ = 1/4*": [35, 47, 57, 76, 87, 94, 99, 103, 106, 111, 118, 130, 131, 137, 148, 150, 156, 163, 222, 347, 385, 526, 541, 570, 608, 617, 630, 678, 693, 713, 716, 725, 741, 750, 760, 764, 841, 866, 866, 883, 899, 910, 923, 957, 959, 975, 976, 983, 992, 998, 999, 1036, 1040, 1059, 1186, 1196, 1212, 1218, 1226, 1239, 1250, 1254, 1256, 1261, 1278, 1279, 1298, 1301, 1336, 1337, 1354, 1369], "ζ = 1/2": [67, 72, 80, 89, 90, 99, 100, 101, 103, 130, 133, 134, 135, 135, 138, 138, 163, 174, 299, 384, 473, 510, 541, 545, 605, 622, 648, 695, 703, 703, 735, 736, 737, 756, 763, 796, 838, 867, 867, 907, 908, 939, 947, 947, 961, 977, 979, 980, 998, 1005, 1009, 1049, 1054, 1063, 1188, 1199, 1207, 1218, 1232, 1232, 1245, 1250, 1261, 1264, 1267, 1271, 1320, 1331, 1342, 1348, 1355, 1370]}, "(ζ, ζ, 0)": {"ζ = 0": [-158, 0, 0, 0, 76, 76, 89, 109, 117, 117, 118, 118, 142, 143, 143, 143, 148, 148, 186, 313, 325, 520, 534, 585, 606, 613, 613, 674, 674, 675, 699, 699, 741, 741, 753, 770, 846, 860, 860, 868, 868, 895, 895, 955, 955, 966, 989, 992, 992, 992, 1001, 1026, 1026, 1059, 1200, 1200, 1200, 1200, 1244, 1253, 1253, 1254, 1261, 1261, 1276, 1276, 1283, 1283, 1337, 1337, 1341, 1341], "ζ = 1/3*": [77, 77, 79, 91, 92, 92, 94, 98, 98, 133, 133, 136, 141, 141, 142, 155, 155, 157, 317, 421, 479, 479, 558, 558, 626, 626, 634, 689, 698, 698, 721, 721, 755, 765, 804, 804, 836, 868, 868, 917, 917, 922, 934, 934, 963, 983, 983, 983, 993, 1006, 1006, 1041, 1068, 1068, 1194, 1194, 1201, 1228, 1234, 1234, 1245, 1259, 1259, 1260, 1272, 1272, 1315, 1340, 1340, 1342, 1366, 1366], "ζ = 1/2": [67, 72, 80, 89, 90, 99, 100, 101, 103, 130, 133, 134, 135, 135, 138, 138, 163, 174, 299, 384, 473, 510, 541, 545, 605, 622, 648, 695, 703, 703, 735, 736, 737, 756, 763, 796, 838, 867, 867, 907, 908, 939, 947, 947, 961, 977, 979, 980, 998, 1005, 1009, 1049, 1054, 1063, 1188, 1199, 1207, 1218, 1232, 1232, 1245, 1250, 1261, 1264, 1267, 1271, 1320, 1331, 1342, 1348, 1355, 1370]}, "(0, 0, ζ)": {"ζ = 0": [-158, 0, 0, 0, 76, 76, 89, 109, 117, 117, 118, 118, 142, 143, 143, 143, 148, 148, 186, 313, 325, 520, 534, 585, 606, 613, 613, 674, 674, 675, 699, 699, 741, 741, 753, 770, 846, 860, 860, 868, 868, 895, 895, 955, 955, 966, 989, 992, 992, 992, 1001, 1026, 1026, 1059, 1200, 1200, 1200, 1200, 1244, 1253, 1253, 1254, 1261, 1261, 1276, 1276, 1283, 1283, 1337, 1337, 1341, 1341], "ζ = 1/4*": [-140, 28, 28, 61, 63, 70, 70, 110, 110, 111, 111, 120, 136, 141, 150, 150, 152, 152, 190, 254, 412, 497, 577, 602, 623, 623, 635, 661, 661, 669, 709, 709, 728, 736, 736, 765, 870, 870, 887, 887, 897, 897, 930, 946, 946, 974, 988, 1001, 1029, 1029, 1037, 1051, 1051, 1088, 1179, 1179, 1182, 1182, 1231, 1254, 1254, 1259, 1259, 1270, 1277, 1277, 1282, 1282, 1336, 1336, 1339, 1339], "ζ = 1/2": [-79, -79, 53, 53, 53, 53, 105, 105, 105, 105, 105, 105, 137, 137, 155, 155, 155, 155, 211, 211, 471, 471, 616, 616, 642, 642, 642, 642, 680, 680, 711, 711, 724, 724, 724, 724, 883, 883, 883, 883, 927, 927, 927, 927, 974, 974, 991, 991, 1097, 1097, 1097, 1097, 1137, 1137, 1137, 1137, 1151, 1151, 1224, 1224, 1256, 1256, 1256, 1256, 1280, 1280, 1280, 1280, 1336, 1336, 1336, 1336]}}, "density_of_states": {"bin_width_cm-1": 100, "percent_of_modes": [9, 16, 1, 2, 2, 4, 8, 9, 4, 13, 6, 7, 12, 8], "percent_imaginary": 0.2}, "mean_frequency_cm-1": null, "zero_point_energy_meV_per_atom": null, "vibrational_entropy_J_per_K_mol_atoms": null, "isochoric_heat_capacity_J_per_K_mol_atoms": null}, "structure": {"cell": {"a": 6.432, "c": 6.694}, "sites": [["Gd", "6f", 0.3366, 0, 0.25], ["H", "2a", 0, 0, 0.25], ["H", "4d", "1/3", "2/3", 0.1893], ["H", "12g", 0.0278, 0.3498, 0.908]], "relaxed_in": "r²SCAN", "starting_structure": "a measured one from the Crystallography Open Database"}, "ground_state": {"method": "r²SCAN", "program": "our DFT code", "energy_above_hull_meV_per_atom": 0, "magnetic_order": "antiferromagnetic", "kind_of_order_is_decided_in_this_method": false}, "notes_on_the_results": {"notes": ["No Born charges could be had, so the LO–TO splitting is left out near Γ, and the top of each band of modes may be too low. So may the highest frequency, and any gap between the bands may be too wide or not be real.", "There are imaginary modes at 2 of the 4 wavevectors that were calculated. The lowest calculated mode is 158i cm⁻¹ at Γ. It has 78% of its kinetic energy on H and 22% on Gd. H moves furthest. So the crystal would distort at 0 K, unless zero-point motion prevents it. Heat can make such a structure stable, which harmonic phonons can't show.", "The sums over the modes don't count as values, since they need every mode to be real. With every imaginary mode, which is 0.2% of all, taken as a real one of the same size, the sums over the zone give a mean frequency of 743 cm⁻¹, a zero-point energy of 138.1 meV per atom, and at 298 K an entropy of 12.4 and a heat capacity of 11.0 J/(K·mol of atoms). The lowest gap in the spectrum runs from 174 to 186 cm⁻¹.", "The forces are those of its calculated antiferromagnetic order at 0 K.", "The remaining notes are on the crystal's structure and ground state.", "The magnetic order is undecided, since the lowest states are too close to rank with confidence.", "In r²SCAN, a gap as narrow as this crystal's is often half the real one, or less."]}, "run_times": {"this_property": ["Our DFT code, r²SCAN single point, 58 runs (spin-polarised): from 23 s (24 atoms, 288 k-points) to 3.1 min (48 atoms, 144 k-points) on 16 vCPUs (AMD EPYC), summing to 2.0 h.", "Our DFT code, PBEsol single point, 2 runs (24 atoms, spin-polarised): 10 s (48 k-points) and 18 s (180 k-points) on 4 vCPUs (AMD EPYC).", "Our DFT code, PBEsol single point (24 atoms, 6×6×6 k-mesh, spin-polarised): 11 s on 16 vCPUs (AMD EPYC).", "Our DFT code, PBEsol relaxation (24 atoms, 180 k-points, spin-polarised, 7 steps): 23 s on 16 vCPUs (AMD EPYC).", "Our DFT code, PBEsol single point with band energies, 3 runs (24 atoms, 180 k-points, spin-polarised): from 12 s (bands at 19 k-points) to 19 s (bands at 86 k-points) on 16 vCPUs (AMD EPYC), summing to 44 s.", "phonopy, phonon spectrum and thermal properties from given force constants (24 atoms): 4 s on 4 vCPUs (Intel Xeon).", "phonopy, phonon density of states from given force constants (24 atoms): 3 s on 4 vCPUs (Intel Xeon).", "phonopy, phonon dispersion from given force constants (24 atoms): 1 s on 4 vCPUs (Intel Xeon).", "Together these used 32 vCPU-hours."]}}